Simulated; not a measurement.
{"formula": "La2Ru3", "space_group": "Cmce", "property": "optical response and colour of a metal", "method": {"name": "r²SCAN", "program": "dft", "known_error": "In our tests on 21 metals, its reflectance near 633 nm missed the measured one by 4 percentage points in the median, but by 19 to 28 in copper, TiN and AuAl₂, and in an earlier test by 38 in VN."}, "notes": ["The spectrum is that of independent particles, without local fields or spin–orbit coupling. The free electrons' damping isn't calculated, but taken as 0.1 eV. The transitions between bands are smeared by 0.1 eV, and their lifetimes, which would smooth peaks and dips, are left out.", "A reflectance is a flat surface's at normal incidence, and the colour is that of its mirror reflection in daylight. They and ε are means over polarisations. The film is free-standing and has that mean ε, and the sunlight is AM1.5G. The sphere is far smaller than the wavelength, and a value for a range is a mean over photon energy.", "r²SCAN misplaces the f levels of La, so the transitions from or to them are unreliable.", "The lowest plasmon is taken as the first energy at which ε₁ rises through zero with an ε₂ under 2, or under 5 if that zero is sharp. The strongest peak of energy loss can lie far higher. Over 8 eV ε₁ often grazes zero, so the plasmon can be many eV wide, and another zero could have counted. Its energy hasn't been tested against measurement."], "values": {"unscreened_plasma_energy_of_free_electrons_eV": 2.78, "least_unscreened_plasma_energy_over_polarisations_eV": 1.05, "polarisation_of_plasmon_and_onset": "along a", "lowest_plasmon_eV": 9.97, "interband_onset_eV": null, "reflectance_percent": {"450 nm": 60, "550 nm": 60, "633 nm": 58, "650 nm": 59}, "permittivity_at_633_nm": {"ε1": 4.8, "ε2": 28}, "interband_ε2": {"0.5 eV": 84, "0.75 eV": 49, "1 eV": 40, "1.25 eV": 36, "1.5 eV": 32, "2 eV": 28, "3 eV": 22, "5 eV": 8.9}, "colour_CIELAB": {"L*": 82, "a*": -1, "b*": -1, "C*": 1}, "sunlight_absorbed_by_an_opaque_piece_percent": 39, "daylight_through_a_10_nm_film_percent": 15, "width_of_hyperbolic_range_eV": 0.0, "absorption_of_a_small_sphere_in_water_um2_per_um3": {"400 to 700 nm": 9.4, "700 to 1350 nm": 3.3}, "mean_interband_ε2_from_800_to_2500_nm": 44}, "structure": {"cell": {"a": 6.045, "b": 9.861, "c": 7.37}, "sites": [["La", "8f", 0, 0.1666, 0.4081], ["Ru", "4a", 0, 0, 0], ["Ru", "8e", 0.25, 0.4347, 0.25]], "relaxed_in": "r²SCAN", "starting_structure": "a calculated one from the Alexandria database"}, "ground_state": {"method": "r²SCAN", "program": "dft", "energy_above_hull_meV_per_atom": 12, "magnetic_order": "none"}, "notes_on_the_results": {"notes": ["The free electrons' plasma energy is 2.78 eV (3.5 along a, 1.1 along b and 3.1 along c). The plasmon is given for light polarised along a, where the crystal conducts best. That polarisation's ε₁ first rises through zero at 1.07 eV, but with an ε₂ of 39 that is too damped to count as a plasmon. The lowest zero that is sharp, or has little loss, is the plasmon at 9.97 eV.", "For light polarised along a, the ε₂ of the transitions between bands is already over 1 at 0.3 eV, the lowest energy that is looked at, so no onset is given. A clear window, in which it stays under 1 just above the plasmon, is looked for only where the plasmon lies under 5 eV.", "At 633 nm, by axis, ε is −1.3 + 29i along a, 19 + 26i along b and −3.3 + 29i along c. Depending on the polarisation, it reflects 60% along a, 53% along b and 62% along c, a contrast of 8 points by the unrounded values.", "The absorption of a small sphere of it in water has no strong, clear peak between 0.5 and 5 eV, but rises to 58 μm² per μm³ by 5 eV. The sphere's plasmon needs ε₁ near −3.5 and a small ε₂.", "From 0.3 eV, the lowest energy that is looked at, to 3.12 eV, ε₁ is negative for one polarisation and positive for another. But to count as hyperbolic it has to be larger in size than ε₂ in both, and no such range is 0.05 eV wide. Within that stretch it comes nearest at 0.60 eV, where ε is −52 + 74i along a, 34 + 17i along b and −11 + 112i along c."]}, "run_times": {"this_property": ["r²SCAN single point with independent-particle optics (10 atoms, 288 k-points, 144-point k-mesh for the optics, 212 bands, k·p interpolation between the k-points): 3.8 min on 4 vCPUs (AMD EPYC)."]}}